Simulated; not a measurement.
{"formula": "SrCa7Mn5Ti3O22", "space_group": "P1", "property": "magnetic ground state among collinear orders", "method": {"name": "r²SCAN+U (U = 1.7 eV on Mn and 1.4 eV on Ti)", "program": "dft", "known_error": "On oxides and halides with a U in our tests, it told rightly whether a magnet has a net moment or is an antiferromagnet in 158 of 184, missed measured ordered moments by 0.3 μB on average, and gave an order to 10 of 11 that really have none. Its competing phases and elements may have used any of our builds. Put on one zero, their energies agreed within 0.13 meV per atom in nine of ten, but about one magnetic run in fifty ended in another state."}, "notes": ["The moments are spins alone, and a site's is that within a sphere whose radius is about 0.4 of its atom's shortest bond.", "A label such as Mn1 counts that element's sites, in the structure's order.", "In our tests on oxides, the gap in r²SCAN with a U missed measured ones by 0.5 eV on average, and was about as often too wide as too narrow."], "caution": "Some of these results are doubtful; see the notes after them.", "values": {"magnetic_order": "ferrimagnetic", "kind_of_order_is_decided_in_this_method": true, "net_moment_μB_per_formula_unit": 11.0, "magnetisation_T": 0.29, "site_moments_μB": {"Mn1": 3.31, "Mn2": 3.11, "Mn3": -3.09, "Mn4": 2.69, "Mn5": 3.3, "Ti2": 0.03, "O8": 0.03, "O10": 0.03}, "list_of_orders": [{"order": "parallel spins", "energy_meV_per_magnetic_atom": 0}, {"order": "spins opposed in none of the Mn1–Mn2 pairs at 3.70 Å, none of the Mn2–Mn3 pairs at 3.76 Å, none of the Mn3–Mn5 pairs at 3.85 Å, none at 3.88 Å and all of the Mn1–Mn2 pairs at 3.92 Å", "energy_meV_per_magnetic_atom": 1.9}, {"order": "spins opposed in all of the Mn1–Mn2 pairs at 3.70 Å, none of the Mn2–Mn3 pairs at 3.76 Å, none of the Mn3–Mn5 pairs at 3.85 Å, none at 3.88 Å and all of the Mn1–Mn2 pairs at 3.92 Å", "energy_meV_per_magnetic_atom": 4.6}, {"order": "the ground state's order (spins opposed in none of the Mn1–Mn2 pairs at 3.70 Å, all of the Mn2–Mn3 pairs at 3.76 Å, all of the Mn3–Mn5 pairs at 3.85 Å, all at 3.88 Å and none of the Mn1–Mn2 pairs at 3.92 Å)", "energy_meV_per_magnetic_atom": 17.4}, {"order": "spins opposed in all of the Mn1–Mn2 pairs at 3.70 Å, all of the Mn2–Mn3 pairs at 3.76 Å, all of the Mn3–Mn5 pairs at 3.85 Å, all at 3.88 Å and all of the Mn1–Mn2 pairs at 3.92 Å", "energy_meV_per_magnetic_atom": 35}]}, "structure": {"cell": {"a": 7.619, "b": 7.714, "c": 7.616, "alpha": 89.3, "beta": 89.56, "gamma": 89.99}, "sites": [["Sr", "1a", -0.0004, -0.0119, -0.0072], ["Ca", "1a", 0.0095, 0.9478, 0.5035], ["Ca", "1a", 0.5098, 0.4701, 0.9501], ["Ca", "1a", 0.5206, 0.498, 0.478], ["Ca", "1a", 0.5193, 0.9777, 0.4582], ["Ca", "1a", 0.519, 0.9743, 0.9768], ["Ca", "1a", 0.9714, 0.4613, 0.9707], ["Ca", "1a", 0.9836, 0.4415, 0.5077], ["Mn", "1a", 0.2685, 0.1972, 0.7303], ["Mn", "1a", 0.7537, 0.217, 0.7284], ["Mn", "1a", 0.7569, 0.7128, 0.7325], ["Mn", "1a", 0.7561, 0.2301, 0.2375], ["Mn", "1a", 0.7625, 0.7364, 0.2338], ["Ti", "1a", 0.2516, 0.6914, 0.2327], ["Ti", "1a", 0.2569, 0.2401, 0.2459], ["Ti", "1a", 0.2622, 0.7122, 0.7316], ["O", "1a", 0.0038, 0.6853, 0.6978], ["O", "1a", 0.0043, 0.231, 0.2002], ["O", "1a", 0.0094, 0.2352, 0.7545], ["O", "1a", 0.0433, 0.8064, 0.2515], ["O", "1a", 0.2245, 0.9485, 0.7663], ["O", "1a", 0.2261, 0.6351, 0.9908], ["O", "1a", 0.2313, 0.4675, 0.3159], ["O", "1a", 0.2438, 0.1135, 0.4458], ["O", "1a", 0.3022, 0.7398, 0.4922], ["O", "1a", 0.2993, 0.1775, 0.0176], ["O", "1a", 0.3063, 0.4392, 0.7036], ["O", "1a", 0.4807, 0.7554, 0.1975], ["O", "1a", 0.5127, 0.7386, 0.779], ["O", "1a", 0.5146, 0.2601, 0.2812], ["O", "1a", 0.5207, 0.1403, 0.7134], ["O", "1a", 0.7212, 0.4642, 0.703], ["O", "1a", 0.7258, 0.2491, 0.9836], ["O", "1a", 0.7326, 0.7638, 0.4854], ["O", "1a", 0.7283, 0.9908, 0.2042], ["O", "1a", 0.7825, 0.4853, 0.268], ["O", "1a", 0.7934, 0.7149, 0.9833], ["O", "1a", 0.7999, 0.1782, 0.4849]], "relaxed_in": "r²SCAN+U (U = 1.7 eV on Mn and 1.4 eV on Ti)", "starting_structure": "a calculated one from the Alexandria database"}, "ground_state": {"method": "r²SCAN+U", "program": "dft", "energy_above_hull_meV_per_atom": 94}, "notes_on_the_results": {"notes": ["By their coarse meshes of k-points, the list's energies can be several meV off.", "Spins are parallel out to 3.74 Å, and opposed in all of the Mn3–Mn5 pairs at 3.80 Å and in none of the Mn4–Mn5 pairs at 3.81 Å. The pairs that O bridges at over 140° are Mn–O–Mn at 3.70 to 3.93 Å (148 to 163°), all parallel; Mn–O–Mn at 3.81 Å (158 to 160°), half opposed; and Mn–O–Mn at 3.83 Å (160 to 164°), all opposed.", "This is the lowest state found from 42 collinear starts. The list's distances and energies, per Mn, are from rougher runs with fewer k-points, on the structure relaxed from parallel spins. With the two compared states relaxed and with the full k-points, this state lies 19.0 meV per Mn below parallel spins. The list leaves out further states, from +4.8 up. In the list, the states at 0, +1.9, +4.6 and +17.4 are metals.", "This order ends lower than in the list, after a relaxation that strains the crystal by up to 1.3% and shifts atoms by up to 0.09 Å.", "The electrons with a U may settle in several states, and this is the lowest that a search found in this cell."]}}